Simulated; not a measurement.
{"material": "amorphous In₅₄Al₂₅W₁₂Zn₉ oxide", "family": "amorphous oxide semiconductors", "design": {"base": "In", "second": "W", "second_percent": 12, "third": "Zn", "third_percent": 9, "fourth": "Al", "fourth_percent": 25}, "nominal_atomic_percent": {"Al": 9.49, "In": 20.49, "O": 62.05, "W": 4.55, "Zn": 3.42}, "method": "One cell of this glass, which learned potentials quenched from the melt and DFT then relaxed. One cell's values scatter about the glass's. Springs kept the hot anions from pairing. So fast a quench leaves more disorder than a real glass has, and the composition may really crystallise or unmix. VASP then calculated the cells in r²SCAN+rVV10 at one k-point, without spin. A learned potential proposes how the ions follow a strain or a field, and directions in which it slides are pinned. That can leave one cell's modulus a fifth too high. The moduli are Voigt's averages, an upper bound. Neighbours are counted within 1.32 times the cation's usual distance to its three nearest anions, and their means are over the cations. The mean bond length averages each kind of bond's median. The formation energy is from the elements' crystals and molecules, with no correction. The electrons' responses are plain r²SCAN's. The spectrum is of independent electrons on a finer mesh, with the empty bands raised by HSE06's shift. Tauc's line is fitted where α is 30,000 to 200,000 per cm, and no gap is given where it ends well below the cells' lowest transitions. The index is at 633 nm, from ε∞ in a finite field, with that spectrum's dispersion.", "check_against_measurements": {"summary": "Against measurements on dense films and bulk glasses of oxides and oxynitrides, this method's mean error, and its root-mean-square error in a change, were: density 1% low and 5% (45 cases); Young's modulus 18% low and 21% (29 cases); index 1% high and 3% (34 cases); dielectric constant κ 3% low and 37% (76 cases); Tauc gap 13% low and 23% (31 cases, and 1 with no value). Over amorphous materials of all sorts, they were 1% high and 2% for 50 bond lengths, and 1% high and 13% for 53 coordination numbers. No formation energy or thermal conductivity was compared.", "properties": {"density": {"bar": "met", "least_change_taken_as_resolved": "12%"}, "Young's modulus": {"bar": "missed, with an error in a change of 21% (23% among films), against a bar of 11% and 64% for predicting no change", "least_change_taken_as_resolved": "26%"}, "refractive index": {"bar": "missed, with an error in a change of 4.1% among films, against a bar of 3.5% and 19% for predicting no change", "least_change_taken_as_resolved": "7%"}, "dielectric constant κ": {"bar": "missed, with an error in a change of 37% (45% among films), against a bar of 15% and 90% for predicting no change", "least_change_taken_as_resolved": "57%"}, "mean bond length": {"bar": "missed, with an error in a change of 2.7% among films, against a bar of 2% and 22% for predicting no change", "least_change_taken_as_resolved": "4%"}, "mean coordination number": {"bar": "missed, with an error in a change of 13% (15% among films), against a bar of 10% and 69% for predicting no change", "least_change_taken_as_resolved": "17%"}}}, "atoms_in_the_cell": {"Al": 9, "In": 21, "O": 63, "W": 5, "Zn": 3}, "density_g_per_cm3": 5.849, "youngs_modulus_gpa": 75.555, "mean_coordination": 5.158, "mean_bond_length_angstrom": 2.032, "formation_energy_ev_per_atom": -2.145, "bulk_modulus_gpa": 73.064, "shear_modulus_gpa": 28.455, "failures": [], "structure_from_the_learned_potential": {"cubic_cell_side_angstrom": 11.111, "positions_angstrom": {"Al": [[9.639, 5.94, 8.33], [7.145, 4.771, 6.445], [10.623, 7.858, 11.049], [6.764, 10.463, 8.543], [10.118, 4.53, 10.931], [5.821, 2.406, 7.643], [0.34, 1.977, 5.529], [7.334, 4.635, 9.554], [7.416, 7.636, 6.677]], "In": [[7.185, 4.193, 1.878], [6.102, 1.117, 2.433], [7.978, 2.337, 4.843], [7.361, 8.126, 1.969], [7.251, 10.072, 4.532], [1.077, 10.357, 6.353], [2.086, 4.724, 10.958], [3.207, 1.093, 8.544], [4.934, 2.899, 11.082], [1.835, 11.025, 3.402], [5.165, 10.109, 10.936], [8.789, 10.964, 0.473], [5.017, 6.638, 10.627], [1.015, 7.516, 8.351], [0.95, 1.577, 0.083], [10.329, 5.162, 5.178], [7.966, 8.118, 9.963], [10.206, 2.605, 2.465], [10.645, 6.082, 2.19], [5.642, 6.747, 4.129], [4.402, 2.006, 4.921]], "O": [[6.887, 6.317, 9.756], [10.091, 1.988, 4.448], [5.278, 3.115, 2.163], [2.905, 10.409, 7.406], [2.843, 3.405, 4.053], [4.12, 4.858, 10.669], [1.122, 1.48, 2.222], [10.116, 9.596, 10.803], [0.388, 3.519, 10.714], [6.354, 0.821, 4.464], [1.466, 0.476, 9.569], [4.883, 2.14, 9.185], [1.217, 8.27, 10.32], [0.108, 4.328, 3.374], [9.942, 7.359, 9.309], [3.09, 9.926, 0.024], [6.881, 3.747, 10.967], [0.563, 3.615, 6.13], [1.764, 0.982, 5.216], [4.324, 7.81, 9.013], [9.811, 6.806, 3.893], [1.951, 5.31, 1.951], [7.769, 10.34, 2.259], [8.395, 4.411, 5.184], [2.569, 9.314, 2.528], [7.372, 8.847, 8.018], [8.551, 0.203, 5.865], [1.266, 6.07, 4.809], [5.532, 0.838, 0.537], [6.293, 6.321, 5.993], [6.008, 8.287, 0.336], [9.978, 1.47, 0.705], [2.629, 7.914, 6.983], [5.0, 10.316, 8.784], [3.778, 6.036, 3.824], [9.136, 4.688, 9.484], [3.345, 7.223, 0.831], [9.394, 0.371, 9.029], [8.319, 6.172, 7.247], [0.402, 9.759, 4.506], [8.96, 2.769, 7.243], [7.316, 10.238, 10.232], [11.065, 5.753, 7.275], [3.085, 4.786, 6.551], [1.818, 5.619, 8.945], [7.938, 2.404, 2.731], [10.927, 0.972, 6.924], [6.704, 6.108, 2.459], [2.043, 2.961, 8.338], [6.199, 3.171, 5.823], [11.08, 6.003, 0.13], [0.091, 9.239, 7.715], [3.859, 0.889, 3.241], [5.292, 8.812, 6.375], [7.047, 0.956, 7.845], [9.326, 4.411, 1.395], [8.918, 7.539, 0.739], [4.348, 1.684, 6.865], [8.294, 8.519, 5.405], [6.675, 4.004, 8.059], [6.069, 8.653, 3.531], [2.822, 2.679, 0.395], [0.478, 8.079, 1.545]], "W": [[2.272, 5.106, 3.703], [1.68, 4.434, 7.465], [2.235, 8.576, 0.905], [9.089, 1.044, 7.406], [4.026, 8.883, 7.606]], "Zn": [[10.125, 8.519, 4.606], [3.075, 2.395, 2.265], [0.018, 10.315, 9.338]]}}, "structure_relaxed_by_dft": {"cubic_cell_side_angstrom": 11.069, "positions_angstrom": {"Al": [[9.613, 5.884, 8.302], [7.1, 4.75, 6.418], [10.58, 7.804, 11.002], [6.717, 10.438, 8.488], [10.096, 4.502, 10.896], [5.792, 2.409, 7.605], [0.368, 1.964, 5.487], [7.322, 4.621, 9.531], [7.431, 7.596, 6.658]], "In": [[7.157, 4.191, 1.915], [6.077, 1.104, 2.433], [7.928, 2.304, 4.831], [7.362, 8.094, 1.992], [7.149, 10.038, 4.584], [1.055, 10.315, 6.328], [2.097, 4.739, 10.938], [3.21, 1.058, 8.548], [4.93, 2.896, 11.047], [1.848, 10.949, 3.37], [5.148, 10.072, 10.904], [8.706, 10.973, 0.45], [5.045, 6.613, 10.563], [1.016, 7.479, 8.297], [0.951, 1.57, 0.066], [10.276, 5.126, 5.174], [7.985, 8.138, 9.943], [10.175, 2.585, 2.456], [10.56, 6.078, 2.179], [5.587, 6.765, 4.149], [4.308, 1.965, 4.915]], "O": [[6.923, 6.317, 9.703], [10.06, 1.986, 4.434], [5.252, 3.108, 2.173], [2.852, 10.346, 7.405], [2.815, 3.37, 4.018], [4.131, 4.843, 10.618], [1.109, 1.441, 2.201], [9.909, 9.487, 10.709], [0.41, 3.509, 10.658], [6.276, 0.821, 4.472], [1.42, 0.454, 9.512], [4.872, 2.147, 9.152], [1.178, 8.322, 10.248], [0.122, 4.317, 3.367], [9.917, 7.298, 9.275], [3.068, 9.942, 0.035], [6.872, 3.752, 10.954], [0.588, 3.589, 6.107], [1.798, 0.972, 5.189], [4.357, 7.773, 8.933], [9.746, 6.775, 3.9], [1.938, 5.338, 1.953], [7.723, 10.313, 2.239], [8.342, 4.377, 5.148], [2.6, 9.212, 2.538], [7.35, 8.826, 7.974], [8.502, 0.255, 5.84], [1.24, 6.064, 4.826], [5.523, 0.848, 0.53], [6.261, 6.324, 6.007], [6.022, 8.258, 0.341], [9.937, 1.476, 0.681], [2.626, 7.865, 6.911], [4.954, 10.284, 8.736], [3.756, 5.999, 3.846], [9.115, 4.643, 9.453], [3.304, 7.18, 0.718], [9.377, 0.407, 9.03], [8.33, 6.127, 7.185], [0.389, 9.747, 4.466], [8.967, 2.812, 7.265], [7.252, 10.238, 10.175], [11.049, 5.689, 7.274], [3.122, 4.701, 6.531], [1.867, 5.615, 8.91], [7.907, 2.376, 2.72], [10.894, 0.966, 6.882], [6.674, 6.101, 2.501], [2.033, 2.92, 8.34], [6.154, 3.165, 5.823], [0.007, 5.976, 0.123], [0.043, 9.173, 7.654], [3.84, 0.848, 3.205], [5.263, 8.875, 6.274], [7.033, 0.979, 7.821], [9.3, 4.385, 1.398], [8.92, 7.414, 0.803], [4.335, 1.621, 6.852], [8.26, 8.5, 5.376], [6.651, 4.002, 8.041], [6.015, 8.65, 3.504], [2.819, 2.663, 0.374], [0.47, 8.09, 1.523]], "W": [[2.233, 5.087, 3.71], [1.701, 4.396, 7.453], [2.225, 8.557, 0.887], [9.069, 1.079, 7.404], [4.015, 8.852, 7.539]], "Zn": [[10.089, 8.495, 4.572], [3.066, 2.377, 2.24], [0.002, 10.219, 9.32]]}}, "run_times": ["melt and quench on the learned potential PET-MAD-S 1.6, 6 runs (99 to 101 atoms): 1,823 to 4,104 s each on 16 vCPUs (AMD EPYC, Intel Xeon).", "r²SCAN+rVV10 relaxation in VASP, 6 runs (99 to 101 atoms): 1,959 to 9,272 s each on 16 vCPUs (AMD EPYC, Intel Xeon).", "r²SCAN response to a field in VASP, 4 runs (99 to 101 atoms): 1,289 to 2,983 s each on 16 vCPUs (AMD EPYC, Intel Xeon).", "r²SCAN+rVV10 force constants in VASP, 4 runs (99 to 101 atoms): 935 to 2,340 s each on 16 vCPUs (AMD EPYC).", "r²SCAN+rVV10 elastic constants in VASP, 6 runs (99 to 101 atoms): 1,881 to 3,486 s each on 16 vCPUs (AMD EPYC, Intel Xeon).", "HSE06 levels in VASP, 4 runs (99 to 101 atoms): 175 to 312 s each on 16 vCPUs (AMD EPYC, Intel Xeon).", "r²SCAN optical spectrum in VASP, 4 runs (99 to 101 atoms): 984 to 1,539 s each on 16 vCPUs (AMD EPYC, Intel Xeon)."]}